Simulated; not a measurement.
{"formula": "Sr3LaP3", "space_group": "P2_13", "property": "surface energy and band edges", "of": {"face": "(2 1 0)", "termination": "2 Sr, with P at 0.25 Å beneath it as cut"}, "method": {"name": "r²SCAN+rVV10 on a slab, with HSE06 for the band edges that are marked so", "program": "dft", "known_error": "In our tests on ten faces, ionisation energies were on average 0.4 eV off in HSE06 and 0.8 in r²SCAN, and up to 1.1 and 1.7 too low (MgO), and seven faces' affinities 0.3 and 0.4 eV off on average, and up to 0.9 and 1.2; the surface energy is untested."}, "notes": ["The band edges are the crystal's own, and leave out the face's states in the gap.", "The slab is bare and stoichiometric. A learned potential (PET-OMat) chose its cut and starting positions, from which r²SCAN+rVV10 relaxed it, with its middle held. A reconstruction may have been missed.", "The remaining notes are on the crystal's structure and ground state.", "The gap in r²SCAN+rVV10 is typically 20 to 30% too narrow, by our tests."], "caution": "Some of these results are doubtful; see the notes after them.", "structure": {"cell": {"a": 9.18}, "sites": [["Sr", "4a", 0.0658, 0.0658, 0.0658], ["Sr", "4a", 0.5692, 0.5692, 0.5692], ["Sr", "4a", 0.8138, 0.8138, 0.8138], ["La", "4a", 0.3126, 0.3126, 0.3126], ["P", "12b", 0.0079, 0.2505, 0.3783]], "relaxed_in": "r²SCAN+rVV10", "starting_structure": "a guess, made by putting other elements into another crystal's structure, and relaxing or resizing it with learned potentials", "slab": {"atoms": 140, "thickness_A": 20.5, "surface_cell": {"a": 9.18, "b": 20.53, "gamma": 90.0}}}, "values": {"surface_energy_J_per_m2": 1.1, "ionisation_energy_eV": 3.23, "electron_affinity_eV": 1.73, "ionisation_energy_hse06_eV": 3.32, "electron_affinity_hse06_eV": 1.5, "gap_at_face_eV": 0.66, "filled_surface_states_above_valence_top_eV": 0.27, "empty_surface_states_below_conduction_bottom_eV": 0.57, "tensile_surface_stress_averaged_over_directions_N_per_m": 0.2, "outer_atoms_move_out_from_slab_middle_A": {"Sr": {"least": 0.1, "greatest": 0.58}}}, "ground_state": {"method": "r²SCAN+rVV10", "program": "dft", "energy_above_hull_meV_per_atom": 7, "magnetic_order": "none"}, "notes_on_the_results": {"notes": ["The gap at the face isn't converged with thickness: a thinner slab's is at most 0.33 eV.", "The cut breaks 14.9 Sr–P (3.02 to 3.37 Å) and 4.2 La–P (2.92 to 3.41 Å) bonds per nm², besides 3.2 Sr–La (3.62 Å) contacts, for the two new faces together.", "Another cut of this face gives 1.05 J/m².", "The remaining notes are on the crystal's structure and ground state.", "The crystal lies 7 meV per atom above another structure of this formula, one from our own calculations in space group R3c."]}, "run_times": {"this_property": ["The learned potential PET-OMat, first guess at the structure, which DFT may not use (28 atoms): 10 s on 4 vCPUs (AMD EPYC).", "The learned potential PET-OMat, screening and relaxations of candidate slabs, 6 runs: from 83 s (at most 128 atoms, 1 face) to 6.6 min (at most 128 atoms, 9 faces) on 16 vCPUs, summing to 17 min.", "r²SCAN+rVV10 relaxation in a fixed cell, 11 runs (cell with vacuum): from 38 s (56 atoms, 4 k-points, 6 steps) to 7.0 min (140 atoms, 6 k-points, 9 steps) on 16 vCPUs (AMD EPYC), summing to 22 min.", "r²SCAN+rVV10 single point, 21 runs: from 18 s (56 atoms, 4 k-points, cell with vacuum) to 4.4 min (140 atoms, 8 k-points, cell with vacuum) on 16 vCPUs (AMD EPYC), summing to 29 min.", "r²SCAN+rVV10 single point, 2 runs (28 atoms): 22 s (3×3×3 k-mesh) and 41 s (20 k-points) on 4 vCPUs (AMD EPYC).", "r²SCAN+rVV10 single point with band energies, 5 runs (cell with vacuum): from 2.4 min (84 atoms, 9 k-points, bands at 12 k-points) to 6.2 min (140 atoms, 8 k-points, bands at 9 k-points) on 16 vCPUs (AMD EPYC), summing to 22 min.", "r²SCAN+rVV10 single point with band energies (28 atoms, 3×3×3 k-mesh, bands at 1 k-point): 20 s on 4 vCPUs (AMD EPYC).", "HSE06 single point, 6 runs: from 29 s (28 atoms, 3×3×3 k-mesh) to 3.0 min (84 atoms, 2 k-points, cell with vacuum) on 16 vCPUs (AMD EPYC), summing to 13 min.", "Together these used 28 vCPU-hours.", "These runs were for 7 cuts of its faces together."]}}